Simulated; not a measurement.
{"title": "On CdF₂(111), one Cd atom takes 1 TMEDA", "sort": "ligand addition", "process": "A model of a step in thermal atomic layer etching. Materials and reagents are varied systematically, so this pair needn't be a known or workable etch.", "surface": "CdF₂(111). The reacting atom is one of the top Cd atoms, chosen for its low coordination. It starts with 7 F as neighbours, of which no F is terminal.", "notation": "Each energy is that of its equation's right side less the left, so it's negative where energy is released. What isn't in square brackets is a gas. TMEDA is tetramethylethylenediamine.", "series": [{"series": "On fluorides and fluorinated surfaces, a metal atom takes 1 TMEDA", "what_changes": "the surface", "here": "CdF₂(111)"}, {"series": "On the (111) face of a fluorite difluoride, a metal atom takes 1 TMEDA", "what_changes": "the compound", "here": "CdF₂"}, {"series": "On CdF₂(111), one Cd atom takes 1 of a neutral base", "what_changes": "the ligand", "here": "TMEDA"}], "method": {"slab": "The slab was cut from the crystal, at r²SCAN+rVV10's lattice, as a stoichiometric and nonpolar one whose ending the learned potential PET-MAD chose. Both its sides were relaxed in r²SCAN+rVV10 before its lowest atoms were held. For this record DFT relaxed all but the 24 held atoms of the slab's 108 (Cd₃₆F₇₂), in a periodic cell of 13.14 by 13.14 Å at 60° (1.50 nm²) that is 27.5 Å high.", "dft": "Plane-wave PAW DFT in our DFT code, with a cutoff of 570 eV (around which the plane waves fade out), the Γ point alone, Gaussian smearing of 0.02 eV and a dipole correction. Each gas is one molecule in a box, at the same cutoff. Structures were converged on r²SCAN+rVV10's own forces, to 0.03 eV/Å unless a doubt says otherwise, by our optimiser, in which a learned potential only chooses the next point. Each energy is then a single point with a search for lower electronic states, magnetic ones included. The values in HSE06-D3(BJ), rev-vdW-DF2, RPBE and ωB97M-V are such single points on r²SCAN+rVV10's structures, and not those methods' own minima or saddles. RPBE has no dispersion term, so can put a state that dispersion binds, as it does a large adsorbed molecule, far too high.", "search": "Each changed surface was searched with the potential PET-MAD-S 1.6, learned from r²SCAN without spin, with D3(BJ) added, in 144 to 480 relaxations from random starts, short hot dynamics, ligands placed anew and hops of anions. Only forms in which every ligand is whole and bonded to the reacting atom, and no other metal atom has moved by over 1.6 Å, were counted. Those counts include a deeper search, from new starts and with more moves of anions, for the surface without its Cd atom and 2 F. The vacancy was also searched without the limit on moves, which gained 0.1 eV at most. Molecules' shapes and spins were searched with the learned potential OrbMol-v2. DFT relaxed the lowest one or few of each, and its own lowest is given. A lower form may exist.", "crystal": "The bulk crystal is CdF₂ in the space group Fm-3m, relaxed in r²SCAN+rVV10, with a 7×7×7 mesh of k-points."}, "known_errors": ["This sort of step hasn't been checked against measurements on surfaces.", "A search with twice the effort and another seed led DFT to a form of one of the changed surfaces over 0.1 eV lower in 11 of 46 repeated cases (by up to 1.33 eV). Those repeats were made without any deeper search. On halides, slabs with 1.5 to 2.1 times the atoms changed 12 cases' energies by 0.076 eV on average (2.1% of their mean size), and by at most 0.22. VASP, on the same structures and where it found the same total moments, changed 26 cases' energies by 0.035 eV on average (1.3% of their mean size), and by at most 0.18. A finer k-mesh changed 24 cases' energies by 0.007 eV on average (0.2% of their mean size), and by at most 0.08.", "With two or more ligands on the atom, one search alone can miss a far lower form. ", "Molecules and crystals passed our check of the changes between like cases, against measured or tabulated enthalpies, which include the vibrations that these energies lack. r²SCAN+rVV10's mean errors, with their shares of the enthalpies' mean size, were 0.17 eV (5%) for 19 sublimations of halides, 0.10 eV (9%) for 13 gaseous dimers and adducts, 0.31 eV (33%) for 9 gas reactions that each exchange two to four F for Cl (half of it from InF₃ alone) and 0.33 eV (35%) for 4 reactions that form gaseous acetylacetonates. In the first two groups its values mostly lie above the enthalpies. On r²SCAN+rVV10's structures the four shares were 4, 8, 50 and 52% in HSE06-D3(BJ); 11, 10, 39 and 46% in rev-vdW-DF2; 43, 42, 41 and 53% in RPBE; 4, 5, 35 and 24% in ωB97M-V.", "Energies are electronic ones, extrapolated to no smearing, with no zero-point, thermal or entropy terms and no spin–orbit coupling. They hold for this slab and coverage, and the slab's size wasn't varied for this case.", "These are differences between minima. No barrier was calculated, nor any decomposition of the ligands, and each gas is the one written molecule, though some would condense or form larger ones."], "values": [{"quantity": "energy to take up the last ligand", "definition": "[the starting surface] + TMEDA → [the surface with 1 TMEDA on its Cd atom]", "eV": {"r²SCAN+rVV10": -1.58, "HSE06-D3(BJ)": -1.38, "rev-vdW-DF2": -1.27, "RPBE": 0.39, "ωB97M-V": -1.51}, "agreement": "The 4 methods with dispersion agree on the sign, and span 0.31 eV, or 20% of r²SCAN+rVV10's value. RPBE, without dispersion, has the opposite sign to r²SCAN+rVV10."}, {"quantity": "energy for the atom to leave with its ligands", "definition": "[the surface with 1 TMEDA on its Cd atom] → [the surface without its Cd atom and 2 F] + CdF₂(TMEDA)", "eV": {"r²SCAN+rVV10": 4.7, "HSE06-D3(BJ)": 4.08, "rev-vdW-DF2": 3.63, "RPBE": 1.12, "ωB97M-V": 4.6}, "agreement": "The 4 methods with dispersion agree on the sign, and span 1.07 eV, or 23% of r²SCAN+rVV10's value. RPBE, without dispersion, has the same sign as r²SCAN+rVV10."}, {"quantity": "energy for the atom to leave as its plain halide", "definition": "[the starting surface] → [the surface without its Cd atom and 2 F] + CdF₂", "eV": {"r²SCAN+rVV10": 4.79, "HSE06-D3(BJ)": 4.23, "rev-vdW-DF2": 3.79, "RPBE": 2.42, "ωB97M-V": 4.73}, "agreement": "The 4 methods with dispersion agree on the sign, and span 1.00 eV, or 21% of r²SCAN+rVV10's value. RPBE, without dispersion, has the same sign as r²SCAN+rVV10."}, {"quantity": "energy of the whole removal from this site", "definition": "[the starting surface] + TMEDA → [the surface without its Cd atom and 2 F] + CdF₂(TMEDA)", "eV": {"r²SCAN+rVV10": 3.12, "HSE06-D3(BJ)": 2.7, "rev-vdW-DF2": 2.36, "RPBE": 1.51, "ωB97M-V": 3.09}, "agreement": "The 4 methods with dispersion agree on the sign, and span 0.76 eV, or 24% of r²SCAN+rVV10's value. RPBE, without dispersion, has the same sign as r²SCAN+rVV10."}, {"quantity": "energy of the whole removal from the bulk crystal", "definition": "[one Cd atom's share of the bulk crystal] + TMEDA → CdF₂(TMEDA)", "eV": {"r²SCAN+rVV10": 1.64, "HSE06-D3(BJ)": 1.43, "rev-vdW-DF2": 1.11, "RPBE": 0.6, "ωB97M-V": 1.58}, "agreement": "The 4 methods with dispersion agree on the sign, and span 0.53 eV, or 32% of r²SCAN+rVV10's value. RPBE, without dispersion, has the same sign as r²SCAN+rVV10."}], "states": {"about": "All of these are r²SCAN+rVV10's, unless a key names another method. An atom's number is its place in the cell, and a bonded neighbour is any atom within about 1.3 times the sum of the covalent radii. A slab's gap and edges are those of the whole thin slab at its k-points, surface states and underside included, so they aren't the material's own. Where a molecule has no bound empty level, its LUMO is a state of its box. The dipole is the whole cell's, and is positive where its positive end is on top. Numbers differ from state to state. Positions are those of the reacting atom, its ligands and their bonded neighbours, or of the atoms around a vacancy, with the vacuum along +z.", "each": [{"state": "the starting surface", "formula": "Cd₃₆F₇₂", "bonded_neighbours_Å": {"Cd30": "F82 2.32, F85 2.32, F83 2.33, F94 2.33, F49 2.33, F80 2.33, F92 2.33"}, "bonds_that_tie_it_to_the_surface_Å": {"Cd30": [2.32, 2.32, 2.33, 2.33, 2.33, 2.33, 2.33]}, "bader_charges_e": {"Cd30": 1.53}, "gap_eV": {"r²SCAN+rVV10": 3.99, "HSE06-D3(BJ)": 5.39}, "band_edges_from_the_vacuum_eV": {"r²SCAN+rVV10": {"highest_filled": -8.62, "lowest_empty": -4.63}, "HSE06-D3(BJ)": {"highest_filled": -9.58, "lowest_empty": -4.19}}, "dipole_e_Å": 0.01, "positions_Å": "Cd30 3.29 5.69 13.00; F49 1.09 5.69 12.21; F80 3.29 5.69 10.67; F82 4.38 3.79 12.22; F83 4.38 7.59 12.22; F85 2.19 7.59 13.78; F92 2.18 3.79 13.78; F94 5.47 5.69 13.78"}, {"state": "the surface with 1 TMEDA on its Cd atom", "formula": "Cd₃₆C₆H₁₆N₂F₇₂", "other_starts_relaxed_by_dft_lie_higher_by_eV": [0.0], "bonded_neighbours_Å": {"Cd30": "F94 2.34, F82 2.35, F49 2.36, F85 2.39, F83 2.41, F80 2.46, F92 2.46, N109 2.52"}, "bonds_that_tie_it_to_the_surface_Å": {"Cd30": [2.34, 2.35, 2.36, 2.39, 2.41, 2.46, 2.46]}, "ligands'_bonds_to_metal_atoms_Å": ["TMEDA: N109–Cd30 2.52, N114–Cd35 2.40"], "rise_from_its_starting_place_Å": 0.23, "bader_charges_e": {"Cd30": 1.48, "N109": -1.01, "N114": -1.0, "sum over the ligands": 0.24}, "gap_eV": {"r²SCAN+rVV10": 2.53, "HSE06-D3(BJ)": 3.65}, "band_edges_from_the_vacuum_eV": {"r²SCAN+rVV10": {"highest_filled": -6.15, "lowest_empty": -3.61}, "HSE06-D3(BJ)": {"highest_filled": -6.83, "lowest_empty": -3.18}}, "dipole_e_Å": 0.84, "positions_Å": "Cd30 3.29 5.72 13.22; Cd35 6.60 3.81 13.14; F49 1.13 5.66 12.29; F80 3.30 5.69 10.77; F82 4.38 3.81 12.38; F83 4.34 7.65 12.25; F85 2.06 7.71 13.70; F92 2.11 3.65 13.84; F94 5.58 5.85 13.70; N109 3.45 5.92 15.73; C110 2.33 5.20 16.36; C111 3.35 7.34 16.11; C112 4.74 5.45 16.27; C113 5.09 4.00 15.94; N114 6.52 3.78 15.54; C115 7.46 4.76 16.11; C116 6.93 2.44 16.02; H117 2.41 4.14 16.14; H118 1.39 5.56 15.95; H119 2.33 5.35 17.44; H120 4.11 7.92 15.58; H121 3.52 7.46 17.19; H122 2.37 7.73 15.85; H123 5.49 6.12 15.87; H124 4.71 5.59 17.36; H125 4.89 3.37 16.82; H126 4.45 3.64 15.14; H127 8.47 4.38 15.94; H128 7.30 4.89 17.18; H129 7.38 5.72 15.60; H130 7.90 2.19 15.58; H131 6.20 1.70 15.71; H132 7.02 2.44 17.11"}, {"state": "TMEDA", "formula": "C₆H₁₆N₂", "bader_charges_e": {"N6": -1.03}}, {"state": "the surface without its Cd atom and 2 F", "formula": "Cd₃₅F₇₀", "other_starts_relaxed_by_dft_lie_higher_by_eV": [0.18, 0.27], "bonded_neighbours_Å": {"F79": "Cd29 2.22, Cd6 2.25, Cd28 2.25", "F82": "Cd30 2.22, Cd7 2.22, Cd29 2.38", "F48": "Cd24 2.19, Cd23 2.25, Cd6 2.33", "F81": "Cd34 2.19, Cd32 2.25, Cd28 2.33", "F90": "Cd32 2.18, Cd23 2.18", "Cd23": "F90 2.18, F48 2.25, F88 2.33, F73 2.34, F49 2.37, F78 2.39", "Cd32": "F90 2.18, F81 2.25, F93 2.33, F83 2.34, F80 2.37, F78 2.39", "Cd7": "F82 2.22, F44 2.24, F71 2.24, F86 2.27, F45 2.28, F91 2.31"}, "gap_eV": {"r²SCAN+rVV10": 3.49, "HSE06-D3(BJ)": 4.94}, "dipole_e_Å": 0.08, "positions_Å": "Cd7 3.45 9.62 12.95; Cd23 0.04 3.79 13.03; Cd32 3.27 1.93 13.03; F48 0.89 5.75 12.31; F79 3.29 5.69 10.60; F81 4.53 3.65 12.31; F82 4.47 7.74 12.34; F90 1.91 3.31 14.03"}, {"state": "CdF₂(TMEDA)", "formula": "CdC₆H₁₆N₂F₂", "bonded_neighbours_Å": {"Cd1": "F3 2.01, F2 2.01, N4 2.41, N9 2.41"}, "bader_charges_e": {"Cd1": 1.3, "F2": -0.75, "F3": -0.75, "N4": -1.05, "N9": -1.05}, "homo_lumo_gap_eV": {"r²SCAN+rVV10": 5.0, "HSE06-D3(BJ)": 5.98}, "positions_Å": "Cd1 7.77 10.29 9.12; F2 8.52 11.58 7.76; F3 6.59 9.50 10.53; N4 8.12 8.23 7.93; C5 8.49 8.51 6.54; C6 6.92 7.40 8.00; C7 9.22 7.59 8.66; C8 10.34 8.56 9.02; N9 9.92 9.60 9.97; C10 9.78 9.08 11.33; C11 10.86 10.73 9.94; H12 9.32 9.21 6.49; H13 7.64 8.98 6.03; H14 8.75 7.58 6.00; H15 6.60 7.32 9.03; H16 7.10 6.40 7.58; H17 6.12 7.87 7.43; H18 8.80 7.16 9.57; H19 9.64 6.76 8.08; H20 11.19 7.99 9.43; H21 10.69 9.06 8.12; H22 9.46 9.88 11.99; H23 10.73 8.66 11.69; H24 9.01 8.31 11.36; H25 10.55 11.48 10.66; H26 10.85 11.18 8.95; H27 11.88 10.40 10.19"}, {"state": "CdF₂", "formula": "CdF₂", "bonded_neighbours_Å": {"Cd1": "F3 1.92, F2 1.92"}, "bader_charges_e": {"Cd1": 1.34, "F3": -0.67}}]}, "run_times": ["r²SCAN+rVV10 relaxation in our DFT code, with the learned potential PET-MAD choosing the steps, 9 runs (105 to 132 atoms): 30 to 191 s each on 16 vCPUs (AMD EPYC, Intel Xeon).", "r²SCAN+rVV10 single point in our DFT code, with a search for lower electronic states, 9 runs (105 to 132 atoms): 50 to 162 s each on 16 vCPUs (AMD EPYC, AMD EPYC 9755, Intel Xeon 6975P-C).", "search for low forms with the learned potential PET-MAD and D3(BJ), 5 runs (105 to 132 atoms): 1,955 to 3,679 s each on 16 vCPUs (AMD EPYC, Intel Xeon).", "search for low forms with the learned potential PET-MAD and D3(BJ) (108 atoms): 2,340 s on 32 vCPUs (AMD EPYC).", "rev-vdW-DF2 single point in our DFT code, with a search for lower electronic states, 4 runs (105 to 132 atoms): 38 to 211 s each on 16 vCPUs (AMD EPYC, Intel Xeon).", "RPBE single point in our DFT code, with a search for lower electronic states, 4 runs (105 to 132 atoms): 29 to 78 s each on 16 vCPUs (AMD EPYC, Intel Xeon 6975P-C).", "HSE06-D3(BJ) single point in our DFT code, with a search for lower electronic states, 3 runs (105 to 108 atoms): 15 to 16 s each on one H200.", "ωB97M-V single point in our DFT code, with a search for lower electronic states, 3 runs (105 to 108 atoms): 32 to 40 s each on one H200.", "HSE06-D3(BJ) single point in our DFT code, with a search for lower electronic states (132 atoms): 753 s on 16 vCPUs (Intel Xeon).", "ωB97M-V single point in our DFT code, with a search for lower electronic states (132 atoms): 1,751 s on 16 vCPUs (Intel Xeon).", "search for a molecule's low forms with the learned potential OrbMol-v2, 3 runs (3 to 27 atoms): 15 to 60 s each on 8 vCPUs (AMD EPYC, Intel Xeon).", "r²SCAN+rVV10 relaxation of a molecule in our DFT code, with the learned potential OrbMol-v2 choosing the steps, 3 runs (3 to 27 atoms): 15 to 73 s each on 16 vCPUs (AMD EPYC, Intel Xeon).", "r²SCAN+rVV10 single point of a molecule in our DFT code, with a search for lower electronic states, 2 runs (3 to 24 atoms): 35 to 62 s each on 8 vCPUs (AMD EPYC).", "rev-vdW-DF2 single point of a molecule in our DFT code, with a search for lower electronic states, 2 runs (3 to 24 atoms): 21 to 32 s each on 8 vCPUs (AMD EPYC).", "RPBE single point of a molecule in our DFT code, with a search for lower electronic states, 2 runs (3 to 24 atoms): 9 to 18 s each on 8 vCPUs (AMD EPYC).", "HSE06-D3(BJ) single point of a molecule in our DFT code, with a search for lower electronic states (24 atoms): 14 s on one H200.", "ωB97M-V single point of a molecule in our DFT code, with a search for lower electronic states (24 atoms): 26 s on one H200.", "r²SCAN+rVV10 single point of a molecule in our DFT code, with a search for lower electronic states (27 atoms): 96 s on 16 vCPUs (AMD EPYC 9755).", "rev-vdW-DF2 single point of a molecule in our DFT code, with a search for lower electronic states (27 atoms): 56 s on 16 vCPUs (AMD EPYC 9755).", "RPBE single point of a molecule in our DFT code, with a search for lower electronic states (27 atoms): 27 s on 16 vCPUs (Intel Xeon).", "HSE06-D3(BJ) single point of a molecule in our DFT code, with a search for lower electronic states (27 atoms): 128 s on 16 vCPUs (Intel Xeon).", "ωB97M-V single point of a molecule in our DFT code, with a search for lower electronic states (27 atoms): 386 s on 16 vCPUs (Intel Xeon).", "HSE06-D3(BJ) single point of a molecule in our DFT code, with a search for lower electronic states (3 atoms): 26 s on 8 vCPUs (AMD EPYC).", "ωB97M-V single point of a molecule in our DFT code, with a search for lower electronic states (3 atoms): 61 s on 8 vCPUs (AMD EPYC).", "r²SCAN+rVV10 single point of the bulk crystal in our DFT code, with a search for lower electronic states (3 atoms): 3 s on 16 vCPUs (AMD EPYC).", "rev-vdW-DF2 single point of the bulk crystal in our DFT code, with a search for lower electronic states (3 atoms): 5 s on 16 vCPUs (AMD EPYC).", "RPBE single point of the bulk crystal in our DFT code, with a search for lower electronic states (3 atoms): 4 s on 16 vCPUs (AMD EPYC).", "HSE06-D3(BJ) single point of the bulk crystal in our DFT code, with a search for lower electronic states (3 atoms): 40 s on 16 vCPUs (AMD EPYC).", "ωB97M-V single point of the bulk crystal in our DFT code, with a search for lower electronic states (3 atoms): 17 s on one H200."]}